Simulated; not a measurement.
{"formula": "Ra2MgRuO6", "space_group": "Fm-3m", "property": "Mössbauer parameters", "of": {"nucleus": "99Ru"}, "method": {"name": "r²SCAN", "program": "dft", "known_error": "In our tests its isomer shifts missed 11 measured ones by 0.06 mm/s on average, of a range of 1.9."}, "notes": ["The parameters are for atoms at rest. Velocities are for the γ ray of 89.4 keV. The coupling is eQVzz, for the excited level's tabulated quadrupole moment Q of +231 mb (Stone, IAEA, INDC(NDS)-0833, 2021).", "The hyperfine field rests on the calculated magnetic order, leaves out its orbital and dipolar parts, which can be as large, and isn't given as a value. In our tests on two oxides, with parallel spins, it was 0.9 and 2.9 times the measured one.", "The isomer shift is against Ru metal, from the density at the nucleus by a straight line that is fitted to the measured shifts of 11 sites. Four of those are complex ions, which we calculated in salts of our own choice. We haven't compared this nucleus's calculated couplings with measured ones.", "The gradients are those of the magnetic state, whose order, uneven filling of the orbitals or slight distortion can give a site a gradient or an asymmetry that the structure's symmetry forbids.", "The gradient at Ru depends on how its open d shell is filled, which spin–orbit coupling, left out here, can change. In our tests on four salts of Fe with nearly degenerate d orbitals, the splittings were mostly 1.6 to 3 times too large.", "The remaining notes are on the crystal's structure and ground state.", "Nearly all the compounds of Ra from which the hull is built are copies of like elements' compounds, so a missing competing phase is likelier than usual.", "Without a U, r²SCAN can turn an insulating oxide or halide with moments into a metal.", "The magnetic orders were compared without spin–orbit coupling, which is strong on Ru, and can change which is lowest.", "r²SCAN can give a metal moments that are too large, or that the real one lacks, and can choose the wrong order."], "caution": "The crystal's structure or ground state is in some doubt; see the notes after the results.", "structure": {"cell": {"a": 8.179}, "sites": [["Ra", "8c", 0.25, 0.25, 0.25], ["Mg", "4a", 0, 0, 0], ["Ru", "4b", 0.5, 0.5, 0.5], ["O", "24e", 0.2629, 0, 0]], "relaxed_in": "r²SCAN", "starting_structure": "a guess, made by putting other elements into another crystal's structure, with its cell estimated from like compounds, by learned potentials and a fit to DFT's volumes"}, "values": {"sites": {"Ru": {"isomer_shift_mm_per_s": 0.21, "quadrupole_coupling_mm_per_s": -0.47, "Vzz_1e21_V_per_m2": -6.02, "asymmetry": 0, "Vzz_axis": "along ⟨111⟩", "contact_hyperfine_field_T": null}}}, "ground_state": {"method": "r²SCAN", "program": "dft", "energy_above_hull_meV_per_atom": 21, "magnetic_order": "antiferromagnetic"}, "notes_on_the_results": {"notes": ["At Ru the calculation gives a contact hyperfine field of size 33.5 T.", "By Löwdin's projections, Ru's d orbitals hold 5.95 electrons, and dxy + dx²−y² − (dxz + dyz)/2 − dz² is −0.12, with z along the axis of Vzz. These counts move charge from anions to cations, so they compare only between sites with like neighbours, and to about 0.03 electron. A positive imbalance makes Vzz more positive, but uneven p orbitals, which aren't counted, often outweigh it.", "The structure's symmetry would allow no gradient at Ru, but the magnetic order, or a distortion too slight to be shown, breaks that symmetry.", "The remaining notes are on the crystal's structure and ground state.", "The Ru ions lie on a symmetry axis and, by a rough count from the net moment, may have their d level partly filled. Uniform strains that split it led to no clearly lower state, but no run started from a Jahn–Teller distortion that alternates from ion to ion. So r²SCAN could have missed a gap that needs such a distortion, or an order of the orbitals or charges."]}, "run_times": {"this_property": ["r²SCAN single point with electric field gradients, 2 runs (20 atoms, spin-polarised): 28 s (392 k-points) and 45 s (864 k-points) on 16 vCPUs (Intel Xeon).", "r²SCAN single point (20 atoms, 432 k-points, spin-polarised): 40 s on 16 vCPUs (Intel Xeon).", "Together these used 30 vCPU-minutes."]}}